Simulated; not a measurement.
{"material": "amorphous Lu₁O₁.₀₉N₀.₂₇ on 4H-SiC", "family": "amorphous insulators on GaN and silicon carbide", "design": {"channel": "4H-SiC", "host": "Lu", "guest": null, "share": 0.2, "nitrogen": 0.2}, "what": "one cell of amorphous Lu₁O₁.₀₉N₀.₂₇", "formula": "Lu44N12O48", "method": "Quenched from the melt with the learned potential PET-MAD, which also gave the vibrations, and relaxed with its cell in r²SCAN (our DFT code). The gap with vibrations is from one snapshot, so its difference from the gap at rest is noisy. A gap is at Γ. It passes over one filled level for every 20 anions, and up to as many empty ones that are spread over fewer than ten atoms. The optical permittivity is from r²SCAN in VASP.", "check_against_measurements": {"summary": "Barriers for holes were compared with 18 photoemission values from three groups, mostly of simple oxides on GaN. A change of insulator within one group's values was 0.63 eV off, against 1.03 eV for predicting no change, but among the metal oxides alone it was hardly better than predicting no change. Barriers for electrons failed the same check (1.6 eV off, no better than no change), and oxynitrides, the interface's own dipole and the other properties are unchecked.", "properties": {"barrier for holes": {"bar": "missed, with an error in a change of 0.63 eV, where 0.5 was allowed and predicting no change gives 1.03", "least_change_taken_as_resolved": "0.65 eV"}}, "failed": {"barrier for electrons": "an error in a change of 1.63 eV, against a bar of 0.50 and 1.60 for predicting no change"}}, "known_limit": "Against 12 measured cases on GaN and SiC, ten of this method's conduction edges were within about 0.8 eV, as often high as low. MgO's was about 3 eV too low, and that of an oxide of Al and Ti 1.5 eV too high. So a change in the barrier for electrons between insulators was no better than predicting none.", "caveats": ["By our own rule, a cell is partly crystallised if its cations' strongest Bragg peak is over half a perfect crystal's. Glassy ones have 0.15 to 0.4 of it, and some lie between.", "The hybrid's gaps of these glasses can miss those of real films by about 2 eV either way. Silica's is 9.9 eV against a measured 8.9 (Afanas'ev and Stesmans, 2000), and MgO's barriers on GaN are 2.3 eV for holes and 0.1 for electrons, against a measured 1.2 and 2.8 (Supardan and colleagues, 2019)."], "quench_ps": 14.1, "partly_crystallised": true, "density_g_cm3": 9.875, "optical_permittivity_zz": 4.371, "gap_ev": {"r2scan": 2.824, "hse06": 3.62, "dielectric_dependent_pbe0": 4.179, "dielectric_dependent_pbe0_with_vibrations": 4.072}, "cations": {"Lu": {"anions_around": 6.068, "median_bond_angstrom": 2.251}}, "largest_force_left_ev_angstrom": 0.033, "structure_from_learned_potential": {"lattice_angstrom": [[11.324, 0.0, 0.0], [0.0, 11.324, 0.0], [0.0, 0.0, 11.324]], "sites_fractional": [["Lu", 0.4284, 0.2116, 0.9422], ["O", 0.2468, 0.3116, 0.5183], ["O", 0.5279, 0.062, 0.8556], ["Lu", 0.7578, 0.4463, 0.5593], ["Lu", 0.3038, 0.968, 0.1595], ["N", 0.2959, 0.5069, 0.7718], ["O", 0.4505, 0.0708, 0.5543], ["Lu", 0.1619, 0.2113, 0.3766], ["O", 0.6339, 0.8191, 0.6683], ["O", 0.4045, 0.8025, 0.8187], ["O", 0.6629, 0.7968, 0.9561], ["Lu", 0.0366, 0.952, 0.3819], ["O", 0.7344, 0.317, 0.4136], ["N", 0.4782, 0.8838, 0.1237], ["Lu", 0.8609, 0.7066, 0.3788], ["Lu", 0.9448, 0.35, 0.8103], ["Lu", 0.2672, 0.9144, 0.8926], ["O", 0.1283, 0.7541, 0.7618], ["Lu", 0.342, 0.9616, 0.442], ["Lu", 0.1515, 0.1577, 0.8678], ["O", 0.8494, 0.5856, 0.234], ["Lu", 0.6128, 0.1926, 0.5153], ["Lu", 0.7467, 0.2245, 0.0783], ["O", 0.8759, 0.7715, 0.7435], ["N", 0.349, 0.5869, 0.3415], ["O", 0.5568, 0.1648, 0.0809], ["O", 0.2879, 0.0767, 0.995], ["Lu", 0.0381, 0.2454, 0.1181], ["O", 0.5799, 0.1246, 0.3454], ["O", 0.1366, 0.3561, 0.2484], ["O", 0.3712, 0.6225, 0.0932], ["O", 0.3015, 0.2671, 0.8113], ["Lu", 0.981, 0.4471, 0.3195], ["Lu", 0.485, 0.4625, 0.7358], ["O", 0.7322, 0.8334, 0.4308], ["Lu", 0.4681, 0.4739, 0.4476], ["N", 0.8791, 0.319, 0.1944], ["O", 0.6868, 0.5307, 0.719], ["Lu", 0.7822, 0.6942, 0.0802], ["Lu", 0.8531, 0.1821, 0.3292], ["O", 0.1505, 0.0551, 0.502], ["Lu", 0.461, 0.7163, 0.2475], ["Lu", 0.4983, 0.4784, 0.0863], ["Lu", 0.7015, 0.458, 0.2713], ["Lu", 0.0105, 0.662, 0.8956], ["O", 0.0137, 0.5147, 0.7544], ["Lu", 0.3479, 0.2062, 0.6348], ["N", 0.03, 0.0976, 0.2537], ["O", 0.9888, 0.2855, 0.436], ["Lu", 0.0872, 0.7428, 0.1471], ["Lu", 0.4618, 0.2211, 0.2317], ["Lu", 0.48, 0.7337, 0.981], ["Lu", 0.4999, 0.9601, 0.7044], ["O", 0.0739, 0.2538, 0.7133], ["O", 0.4532, 0.6067, 0.6011], ["O", 0.9511, 0.8306, 0.2612], ["O", 0.8693, 0.0476, 0.4626], ["N", 0.8159, 0.2878, 0.6713], ["N", 0.3516, 0.3556, 0.0695], ["O", 0.1046, 0.9771, 0.8374], ["O", 0.2684, 0.8267, 0.5586], ["O", 0.5148, 0.3933, 0.2754], ["N", 0.4831, 0.8438, 0.3917], ["O", 0.2134, 0.8431, 0.0553], ["N", 0.9436, 0.8048, 0.0156], ["O", 0.8052, 0.2909, 0.9171], ["O", 0.295, 0.0257, 0.7279], ["Lu", 0.2474, 0.5065, 0.2012], ["O", 0.669, 0.4011, 0.0838], ["Lu", 0.9279, 0.9782, 0.131], ["Lu", 0.6203, 0.9841, 0.0179], ["Lu", 0.5779, 0.7248, 0.5106], ["O", 0.6091, 0.6344, 0.1597], ["Lu", 0.2334, 0.4412, 0.9379], ["Lu", 0.2175, 0.6955, 0.4166], ["O", 0.5658, 0.3192, 0.8522], ["O", 0.548, 0.5662, 0.9125], ["O", 0.1659, 0.5935, 0.5664], ["O", 0.1008, 0.6063, 0.2891], ["O", 0.99, 0.8091, 0.5099], ["O", 0.9429, 0.0082, 0.6846], ["O", 0.3189, 0.1101, 0.2975], ["Lu", 0.6284, 0.9508, 0.3079], ["Lu", 0.7013, 0.4471, 0.9027], ["O", 0.8256, 0.5913, 0.9302], ["N", 0.6458, 0.5638, 0.4299], ["Lu", 0.7997, 0.92, 0.5923], ["N", 0.7539, 0.034, 0.1732], ["Lu", 0.6954, 0.1786, 0.7902], ["O", 0.6712, 0.0572, 0.6412], ["Lu", 0.9483, 0.1773, 0.5913], ["Lu", 0.1317, 0.9325, 0.6546], ["Lu", 0.3013, 0.6826, 0.695], ["Lu", 0.1719, 0.426, 0.6512], ["N", 0.5014, 0.3301, 0.5887], ["O", 0.1246, 0.5837, 0.0299], ["O", 0.9903, 0.1008, 0.9959], ["O", 0.2075, 0.8637, 0.3079], ["Lu", 0.9991, 0.6611, 0.6273], ["O", 0.0859, 0.3234, 0.9461], ["O", 0.9095, 0.5533, 0.4913], ["Lu", 0.7105, 0.7028, 0.7956], ["Lu", 0.9217, 0.9487, 0.8666], ["O", 0.7653, 0.0474, 0.9073]]}, "structure_after_r2scan": {"lattice_angstrom": [[11.056, -0.127, 0.33], [-0.127, 11.225, 0.154], [0.33, 0.154, 11.714]], "sites_fractional": [["Lu", 0.4271, 0.2179, 0.958], ["O", 0.2774, 0.3354, 0.5055], ["O", 0.5093, 0.0631, 0.8587], ["Lu", 0.7464, 0.4422, 0.5614], ["Lu", 0.2596, 0.9926, 0.181], ["N", 0.2909, 0.5204, 0.7936], ["O", 0.4741, 0.0754, 0.5403], ["Lu", 0.1786, 0.2133, 0.377], ["O", 0.603, 0.8114, 0.6659], ["O", 0.3676, 0.8151, 0.8242], ["O", 0.628, 0.8, 0.9392], ["Lu", 0.038, 0.9474, 0.388], ["O", 0.7597, 0.3419, 0.399], ["N", 0.4073, 0.8788, 0.0792], ["Lu", 0.8525, 0.6882, 0.3896], ["Lu", 0.9497, 0.3367, 0.7926], ["Lu", 0.2455, 0.9162, 0.9411], ["O", 0.111, 0.7578, 0.7471], ["Lu", 0.3665, 0.964, 0.435], ["Lu", 0.1834, 0.1689, 0.8381], ["O", 0.8693, 0.5829, 0.2352], ["Lu", 0.6459, 0.1841, 0.5216], ["Lu", 0.7757, 0.2056, 0.0612], ["O", 0.8532, 0.7576, 0.7194], ["N", 0.3679, 0.6142, 0.3585], ["O", 0.5615, 0.1548, 0.0828], ["O", 0.2604, 0.0979, 0.9994], ["Lu", 0.0686, 0.2336, 0.1106], ["O", 0.6508, 0.1378, 0.3327], ["O", 0.1472, 0.3516, 0.2507], ["O", 0.3513, 0.6123, 0.1009], ["O", 0.3382, 0.282, 0.7825], ["Lu", 0.9838, 0.4384, 0.3197], ["Lu", 0.4803, 0.4496, 0.7492], ["O", 0.7394, 0.8216, 0.4569], ["Lu", 0.465, 0.4741, 0.4582], ["N", 0.8988, 0.2996, 0.1814], ["O", 0.6854, 0.5165, 0.7265], ["Lu", 0.7501, 0.7419, 0.0676], ["Lu", 0.858, 0.1945, 0.3314], ["O", 0.1417, 0.0605, 0.5045], ["Lu", 0.4547, 0.7432, 0.2312], ["Lu", 0.4978, 0.4782, 0.084], ["Lu", 0.7, 0.4756, 0.2643], ["Lu", 0.9858, 0.6713, 0.8843], ["O", 0.0097, 0.5074, 0.7513], ["Lu", 0.3696, 0.2146, 0.6137], ["N", 0.0733, 0.084, 0.246], ["O", 0.999, 0.2743, 0.4301], ["Lu", 0.0511, 0.7025, 0.151], ["Lu", 0.5037, 0.2169, 0.2432], ["Lu", 0.4446, 0.7266, 0.9647], ["Lu", 0.4811, 0.9637, 0.7116], ["O", 0.0892, 0.2495, 0.6955], ["O", 0.4515, 0.5934, 0.6086], ["O", 0.9491, 0.8221, 0.2727], ["O", 0.8614, 0.0414, 0.4586], ["N", 0.8173, 0.2718, 0.6571], ["N", 0.3474, 0.3577, 0.0669], ["O", 0.1066, 0.9912, 0.8441], ["O", 0.2975, 0.835, 0.5642], ["O", 0.4919, 0.4017, 0.2797], ["N", 0.5109, 0.8621, 0.3635], ["O", 0.1414, 0.8703, 0.0966], ["N", 0.9316, 0.8149, 0.9983], ["O", 0.8061, 0.2952, 0.9059], ["O", 0.296, 0.0495, 0.713], ["Lu", 0.2813, 0.4944, 0.2397], ["O", 0.6671, 0.3878, 0.0917], ["Lu", 0.9468, 0.9535, 0.1328], ["Lu", 0.5886, 0.9755, 0.0167], ["Lu", 0.5612, 0.7276, 0.4999], ["O", 0.6028, 0.6346, 0.1622], ["Lu", 0.2218, 0.4629, 0.9588], ["Lu", 0.2101, 0.7034, 0.4245], ["O", 0.5676, 0.3203, 0.8625], ["O", 0.5383, 0.5621, 0.9125], ["O", 0.1766, 0.5942, 0.5762], ["O", 0.1184, 0.5947, 0.2918], ["O", 0.0164, 0.7866, 0.4949], ["O", 0.9438, 0.9967, 0.6861], ["O", 0.346, 0.1185, 0.3053], ["Lu", 0.6825, 0.947, 0.3251], ["Lu", 0.7053, 0.4501, 0.913], ["O", 0.8005, 0.6134, 0.9286], ["N", 0.6554, 0.5715, 0.4292], ["Lu", 0.7888, 0.9095, 0.6089], ["N", 0.7344, 0.928, 0.1473], ["Lu", 0.6829, 0.181, 0.7921], ["O", 0.6671, 0.0499, 0.6574], ["Lu", 0.961, 0.1637, 0.5843], ["Lu", 0.1426, 0.9374, 0.6642], ["Lu", 0.2983, 0.6889, 0.6989], ["Lu", 0.1889, 0.4309, 0.6651], ["N", 0.5378, 0.3301, 0.5863], ["O", 0.0908, 0.5926, 0.0102], ["O", 0.9537, 0.1055, 0.016], ["O", 0.2264, 0.8771, 0.3319], ["Lu", 0.9937, 0.6527, 0.6251], ["O", 0.0966, 0.317, 0.9273], ["O", 0.9148, 0.542, 0.4927], ["Lu", 0.6841, 0.6934, 0.7892], ["Lu", 0.9143, 0.9713, 0.8769], ["O", 0.748, 0.0603, 0.914]]}, "run_times": ["r²SCAN and HSE06 on the channel's crystal in our DFT code (8 atoms): 8 s on 16 vCPUs (Intel Xeon).", "melt, quench and vibrations of the glass with PET-MAD, 6 runs (104 atoms): 1,142 to 2,724 s each on 4 vCPUs (AMD EPYC, Intel Xeon).", "r²SCAN relaxation of the glass in our DFT code, 6 runs (104 atoms): 261 to 567 s each on 16 vCPUs (AMD EPYC, Intel Xeon).", "levels of the glass in our DFT code, once with HSE06 and twice with dielectric-dependent PBE0, 6 runs (104 atoms): 663 to 1,160 s each on 16 vCPUs (AMD EPYC, Intel Xeon).", "melt and quench of the insulator on the channel with PET-MAD, 10 runs (276 atoms): 730 to 1,706 s each on 16 vCPUs (AMD EPYC, Intel Xeon).", "r²SCAN relaxation of the stack in our DFT code, 10 runs (372 atoms): 313 to 603 s each on 16 vCPUs (AMD EPYC, Intel Xeon)."]}